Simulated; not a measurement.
{"formula": "La12Y6Sc", "space_group": "R-3", "property": "orbital make-up of the electronic states", "method": {"name": "r²SCAN, with Löwdin's projections of the states", "program": "our DFT code", "known_error": "In our tests on 61 crystals, our DFT code and VASP agreed within 0.05 eV on a centre and 1 point on a share nine times in ten, but another choice of orbitals often changes a share by 10 to 60% of itself, and typically moves a centre by 0.1 eV, or by 0.3 for an early metal's d and 0.7 for a metal's p."}, "notes": ["Our DFT code projects the states on free atoms' orbitals, made orthogonal by Löwdin's method, and our own script averages over energy, so counts and shares are approximate.", "The remaining notes are on the crystal's structure and ground state.", "r²SCAN can give a metal moments that are too large, or that the real one lacks, and can choose the wrong order."], "caution": "The crystal's structure or ground state is in some doubt; see the notes after the results.", "structure": {"cell": {"a": 16.069, "c": 9.088}, "sites": [["La", "18f", 0.0349, 0.2826, 0.3384], ["La", "18f", 0.0723, 0.5648, 0.6632], ["Y", "18f", 0.0171, 0.1355, 0.6686], ["Sc", "3a", 0, 0, 0]], "relaxed_in": "r²SCAN", "starting_structure": "a calculated one from the Alexandria database"}, "values": {"filled_shells": null, "shares_at_the_fermi_level_percent": null}, "ground_state": {"method": "r²SCAN", "program": "our DFT code", "energy_above_hull_meV_per_atom": 41, "magnetic_order": "ferromagnetic", "kind_of_order_is_decided_in_this_method": false}, "notes_on_the_results": {"notes": ["A run for this analysis departs from the ground state's: a moment differs by 1.39 μB. So one of the two isn't converged, or they are in different states. For that reason its figures, which follow, don't count as the crystal's values. Filled states per atom, of the shells that this analysis covers, with their centre, and in brackets their mean energies around the 10% and the 90% mark: La 5d, 2.4 electrons at −0.92 eV (−1.82 to −0.20); La 4f, 0.1 electrons at −0.56 eV (−1.34 to −0.08); Y 4d, 1.9 electrons at −0.85 eV (−1.82 to −0.19); Sc 3d, 1.5 electrons at −0.71 eV (−1.56 to −0.16). Energies are from the Fermi level, and states are counted down to −12 eV, or −17 for La 5d, Y 4d and Sc 3d. A shell may have gaps between its marks, and a little weight in a distant band can pull either one far out. The d shells of La, Y and Sc are wide enough to take in part of their neighbours' states, so their counts can be too high. The f shell of La is empty in the free atom, so what is counted in it is mixed in from other states, and depends much on the projection.", "A run for this analysis departs from the ground state's: a moment differs by 1.39 μB. So one of the two isn't converged, or they are in different states. For that reason its figures, which follow, don't count as the crystal's values. States at the Fermi level, per eV and per atom of each element: La 5d 1.106, La 4f 0.131, Y 4d 0.948 and Sc 3d 0.992. So the states there are 56% La 5d, 7% La 4f, 24% Y 4d, 4% Sc 3d and 9% in other orbitals. The d shells of La, Y and Sc are wide enough to take in part of their neighbours' states, so their shares can be too high. The f shell of La is empty in the free atom, so its share depends much on the projection. All the states, of both spins, per eV and atom: 1.249 at the Fermi level. Below it they average 1.333 over 0.3 eV and 1.449 over 1.5 eV, and above it 1.268 and 1.645. Within 1.5 eV of the Fermi level, and averaged over about 0.1 eV, that density is highest (1.99) at +1.15 eV. It is lowest (1.16) at the lower end of that range.", "The remaining notes are on the crystal's structure and ground state.", "The magnetic order is undecided, since a rougher run with opposed spins, which are slight within the atomic spheres, ended near or below parallel spins and wasn't followed up."]}, "run_times": {"this_property": ["Our DFT code, r²SCAN single point with density of states, 2 runs (19 atoms, 9×9×9 k-mesh for the density of states, spin-polarised): 13 min (5×5×5 k-mesh) and 25 min (7×7×7 k-mesh) on 32 vCPUs (Intel Xeon)."]}}